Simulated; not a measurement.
{"formula": "Al4Sb3As", "space_group": "P-43m", "property": "Mössbauer parameters", "of": {"nucleus": "121Sb"}, "method": {"name": "r²SCAN+rVV10", "program": "dft", "known_error": "In our tests its isomer shifts missed 16 measured ones by 0.5 mm/s on average, and its quadrupole couplings missed 83 measured ones of various elements, three of them Sb's, by 10% in the median."}, "notes": ["The parameters are for atoms at rest. Velocities are for the γ ray of 37.13 keV. The coupling is eQVzz, for the ground level's tabulated quadrupole moment Q of −543 mb (Stone, IAEA, INDC(NDS)-0833, 2021).", "The isomer shift is against InSb, from the density at the nucleus by a straight line that is fitted to the measured shifts of 16 sites. In our tests that line put InSb itself at +0.47 mm/s, and not at zero. How well it ranks similar crystals hasn't been tested.", "Spin–orbit coupling is left out, which can move the gradients at and beside Sb. In our tests it moved some heavy elements' by next to nothing, and Bi's in Bi₂Se₃ by over half.", "The remaining notes are on the crystal's structure and ground state.", "Without spin–orbit coupling, a narrow gap in r²SCAN+rVV10 of a compound of Sb, Te, Hg or Tl can be too wide as well as too narrow.", "With spin–orbit coupling a gap in r²SCAN+rVV10 is usually too narrow, so it needn't be nearer the real one than the gap without."], "values": {"sites": {"Sb": {"isomer_shift_mm_per_s": 1.54, "quadrupole_coupling_mm_per_s": 1.47, "Vzz_1e21_V_per_m2": -3.36, "asymmetry": 0, "Vzz_axis": "along ⟨100⟩"}}}, "structure": {"cell": {"a": 6.035}, "sites": [["Al", "4e", 0.2402, 0.2402, 0.2402], ["Sb", "3c", 0, 0.5, 0.5], ["As", "1a", 0, 0, 0]], "relaxed_in": "r²SCAN+rVV10", "starting_structure": "an ordered model of a disordered alloy, made by putting other elements into a structure from the Materials Project or the Crystallography Open Database and relaxing it with the learned potential PET-OMat"}, "ground_state": {"method": "r²SCAN+rVV10", "program": "dft", "energy_above_hull_meV_per_atom": 25, "magnetic_order": "none"}, "notes_on_the_results": {"notes": ["By Löwdin's projections, Sb's valence shell holds 1.40 s and 3.66 p electrons, of which the p orbital along the axis of Vzz holds 1.23 electrons, and the two across it 1.21 each on average. These counts move charge from anions to cations, so they compare only between sites with like neighbours, and to about 0.03 electron. In our tests an imbalance of under 0.2 electron followed the gradient poorly. In a few test crystals an s electron was worth about −19 mm/s of shift, and a p electron +1."]}, "run_times": {"this_property": ["r²SCAN+rVV10 single point with electric field gradients (8 atoms, 256 k-points): 9 s on 4 vCPUs (AMD EPYC).", "r²SCAN+rVV10 single point (8 atoms, 256 k-points): 11 s on 4 vCPUs (AMD EPYC).", "Together these used 80 vCPU-seconds."]}}